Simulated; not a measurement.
{"formula": "BiVO2(SeO3)2", "space_group": "P2_1/c", "property": "relaxed structure and ground state", "method": {"name": "r²SCAN+D4", "program": "dft", "in_general": "The crystal is relaxed with density functional theory in a plane-wave PAW code, using r²SCAN+D4, with spin. That is r²SCAN, a meta-GGA functional, with the D4 correction for dispersion forces. DFT starts from a learned potential's guess (PET-MAD or PET-OMat) where that lies near the starting structure, and from the starting structure too where the guess goes far. A few collinear magnetic orders are tried wherever a moment survives, and the relaxation keeps the starting symmetry unless such an order lowers it. All this is at 0 K, for perfectly ordered crystals, without zero-point energy, spin–orbit coupling or a Hubbard U. D4 adds an attraction between pairs of atoms, whose strength goes by their elements, their numbers of neighbours and their estimated charges, and a term for triples. For many elements the pairs' strength can change abruptly with the number of neighbours, which put steps of up to 40 meV per atom in the energies of their measured crystals as we scaled the cells. Such steps turned up with Be, Na, Mg, K, Ca, Cr, Mn, Fe, Co, Ni, Rb, Sr, Tc, Ru, Pd, In, Sn, Cs, Ba, Eu, Re, Os, Tl and Pb, though seldom with some of them. Smaller ones, of up to about 7 meV per atom, also turned up with some of the other elements, most often Mo and W.", "caveats": ["Spin–orbit coupling, which is left out, may narrow this gap. In our tests on 266 insulators with bismuth, pooled over methods from PBE and r²SCAN to hybrids and G₀W₀, it took 0.45 eV off the gap in the median, and up to 1.7."]}, "values": {"volume_Å3_per_atom": 13.63, "density_g_per_cm3": 5.54, "formation_energy_eV_per_atom": -1.472, "band_gap_eV": 2.46, "least_direct_gap_eV": 2.66, "magnetic_order": "none"}, "structure": {"cell": {"a": 6.779, "b": 7.108, "c": 27.147, "beta": 90.41}, "sites": [["Bi", "4e", 0.0731, 0.234, 0.2874], ["Bi", "4e", 0.3804, 0.7304, 0.3194], ["V", "4e", 0.3665, 0.0381, 0.5557], ["V", "4e", 0.3911, 0.5206, 0.5579], ["Se", "4e", 0.0254, 0.2496, 0.4249], ["Se", "4e", 0.112, 0.2332, 0.1681], ["Se", "4e", 0.2069, 0.7487, 0.9567], ["Se", "4e", 0.4548, 0.7352, 0.1815], ["O", "4e", 0.014, 0.5915, 0.8023], ["O", "4e", 0.0263, 0.5629, 0.3035], ["O", "4e", 0.0398, 0.7373, 0.1348], ["O", "4e", 0.1013, 0.5613, 0.0514], ["O", "4e", 0.107, 0.5582, 0.5553], ["O", "4e", 0.1985, 0.7457, 0.3959], ["O", "4e", 0.3032, 0.2468, 0.0366], ["O", "4e", 0.3085, 0.2238, 0.2081], ["O", "4e", 0.3032, 0.7324, 0.2314], ["O", "4e", 0.3608, 0.5602, 0.4711], ["O", "4e", 0.3635, 0.5576, 0.9684], ["O", "4e", 0.3751, 0.0623, 0.3058], ["O", "4e", 0.3751, 0.0941, 0.8033], ["O", "4e", 0.4044, 0.0691, 0.6141], ["O", "4e", 0.428, 0.0448, 0.1148], ["O", "4e", 0.435, 0.7513, 0.5586]], "relaxed_in": "r²SCAN+D4", "starting_structure": "a measured one from the Crystallography Open Database", "before_relaxation": {"space_group": "P2_1/c", "cell": {"a": 6.782, "b": 7.176, "c": 27.047, "beta": 90.3}, "sites": [["Bi", "4e", 0.0743, 0.2338, 0.289], ["Bi", "4e", 0.3823, 0.7316, 0.3182], ["V", "4e", 0.3599, 0.0396, 0.5529], ["V", "4e", 0.387, 0.5223, 0.5569], ["Se", "4e", 0.0298, 0.249, 0.4252], ["Se", "4e", 0.1079, 0.2353, 0.1683], ["Se", "4e", 0.2087, 0.7496, 0.9566], ["Se", "4e", 0.4562, 0.7366, 0.1801], ["O", "4e", 0.0179, 0.5936, 0.8022], ["O", "4e", 0.0274, 0.5639, 0.3044], ["O", "4e", 0.0385, 0.7354, 0.1347], ["O", "4e", 0.0947, 0.5642, 0.0505], ["O", "4e", 0.1004, 0.5615, 0.5552], ["O", "4e", 0.209, 0.747, 0.3954], ["O", "4e", 0.2946, 0.2479, 0.0342], ["O", "4e", 0.3042, 0.2288, 0.2076], ["O", "4e", 0.3075, 0.7336, 0.2304], ["O", "4e", 0.3613, 0.5626, 0.4719], ["O", "4e", 0.3646, 0.5622, 0.9705], ["O", "4e", 0.3732, 0.0655, 0.3074], ["O", "4e", 0.3741, 0.0946, 0.8054], ["O", "4e", 0.3984, 0.0696, 0.612], ["O", "4e", 0.4186, 0.0487, 0.114], ["O", "4e", 0.4385, 0.7485, 0.5601]]}}, "measured": ["The calculation began from the structure of COD 4315916 (Li et al., Inorganic Chemistry, 2010, doi:10.1021/ic100462r)."], "notes_on_the_results": {"notes": ["Relaxed BiVO₂(SeO₃)₂: space group P2_1/c, 96 atoms in the primitive cell, 13.63 Å³ per atom, 5.54 g/cm³", "Neighbours: Bi1 and Bi2 have 9 O at 2.24 to 2.83 Å. V1 and V2 have 6 O (2 at 1.62 to 1.67, 3 at 1.93 to 2.09 and 1 at 2.38 to 2.47 Å, the nearest two 103 to 104° apart) [VO₆ octahedron, uneven bonds, angles 73 to 104°]. Se1, Se2, Se3 and Se4 have 3 O at 1.65 to 1.75 Å [SeO₃ trigonal pyramid]. O1 and O2 have 1 Se at 1.71 to 1.72 Å and 3 Bi (1 at 2.38 to 2.40 and 2 at 2.71 to 2.83 Å). O3 and O6 have 1 Se at 1.65 to 1.68 Å and 1 Bi at 2.25 to 2.43 Å (Se–O–Bi 145 to 147°). O4 and O5 have 1 Se at 1.72 Å and 1 V at 1.93 to 1.95 Å (Se–O–V 128 to 137°). O7 and O16 have 2 V (1 at 1.67 and 1 at 2.07 to 2.09 Å) (133 to 157° apart). O8 has 1 Se at 1.71 Å and 2 Bi at 2.24 and 2.69 Å. O9, O12 and O13 have 1 Se at 1.70 to 1.72 Å and 2 Bi at 2.35 to 2.60 Å. O10 and O11 have 1 Se at 1.75 Å and 2 V (1 at 1.95 and 1 at 2.38 to 2.47 Å). O14 and O15 have 1 V at 1.62 to 1.63 Å and 1 Bi at 2.57 to 2.72 Å (V–O–Bi 143 to 152°). The shortest V–V distance is 3.43 Å.", "The strongest bonds, judged by their lengths, form a three-dimensional network, which would be layers without the V–O bonds of 2.38 Å or more.", "DFT ends in this structure both from the starting structure and from a learned potential's guess.", "Formation energy: −1.472 eV per atom, from rhombohedral Bi (space group R-3m), bcc V (space group Im-3m), trigonal Se (space group P3_121) and O₂ molecules.", "Magnetism: no moments survive from a start with parallel spins.", "Band gap (r²SCAN+D4): 2.46 eV, indirect, from the zone-boundary point k = (0.5, 0.5, 0) to Γ. The least direct gap is 2.66 eV, at the zone-boundary point k = (0.5, 0, 0). Spin–orbit coupling, which is left out, may narrow this gap. In our tests on 266 insulators with bismuth, pooled over methods from PBE and r²SCAN to hybrids and G₀W₀, it took 0.45 eV off the gap in the median, and up to 1.7. Here k is in the reciprocal axes of the conventional cell."]}, "run_times": {"this_calculation": ["The learned potential PET-OMat, first guess at the structure, which DFT may not use (96 atoms): 28 s on 4 vCPUs (Intel Xeon).", "r²SCAN+D4 single point, 3 runs (96 atoms): from 51 s to 1.8 min (both of those: 12 k-points, spin-polarised) on 16 vCPUs, summing to 3.6 min.", "r²SCAN+D4 relaxation, 2 runs (96 atoms): 51 s (9 k-points, 8 steps) and 96 s (12 k-points, 9 steps) on 16 vCPUs.", "r²SCAN+D4 single point with band energies, 2 runs (96 atoms, 12 k-points): 78 s (bands at 36 k-points) and 2.1 min (bands at 42 k-points) on 16 vCPUs (AMD EPYC).", "Together these used 2.5 vCPU-hours."]}}